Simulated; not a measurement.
{"formula": "CdZnSn2Sb4", "space_group": "I-4", "property": "effective masses", "method": {"name": "HSE06 with spin–orbit coupling and without phonons, as the bare bands' conductivity masses, averaged over each edge's carriers at 300 K", "program": "dft"}, "notes": ["Coordinates of k are in the reciprocal axes of the conventional cell."], "caution": "Some of these results are doubtful; see the notes after them.", "structure": {"cell": {"a": 6.396, "c": 12.789}, "sites": [["Cd", "2a", 0, 0, 0], ["Zn", "2c", 0, 0.5, 0.25], ["Sn", "2b", 0, 0, 0.5], ["Sn", "2d", 0, 0.5, 0.75], ["Sb", "8g", 0.2356, 0.2611, 0.1294]], "relaxed_in": "r²SCAN+rVV10", "starting_structure": "a calculated one from the Open Quantum Materials Database"}, "values": {"electron_mass_mₑ": 0.022, "electron_mass_in_the_lightest_direction_mₑ": 0.021, "electron_mass_in_the_heaviest_direction_mₑ": 0.022, "electron_density_of_states_mass_mₑ": 0.016, "effective_density_of_conduction_states_at_300_K_per_cm3": 5.2e+16, "hole_mass_mₑ": 0.3, "hole_density_of_states_mass_mₑ": 0.37, "effective_density_of_valence_states_at_300_K_per_cm3": 5.7e+18}, "ground_state": {"method": "r²SCAN+rVV10", "program": "dft", "energy_above_hull_meV_per_atom": 4, "magnetic_order": "none"}, "notes_on_the_results": {"notes": ["Electrons at 300 K, from the DFT code's levels in HSE06, with spin–orbit coupling. The sums are on a k-mesh of 1,123,632 points, which is filled where there are carriers. HSE06's levels were found at 145 distinct points, and give a gap of 0.11 eV. The electrons lie in one valley at Γ. Another minimum is 0.27 eV further from the gap, in two valleys at the zone-boundary point k = (0.5, 0.5, 0).", "Over all their valleys, the conductivity mass is 0.022 mₑ in the ab plane and 0.021 along c, with a harmonic mean of 0.022. The density-of-states mass is 0.016 mₑ, and so the complexity factor is 0.7, which is that mass over the conductivity mass's harmonic mean in all three directions, both unrounded, to the power 3/2. Among the calculated states within 0.1 eV of the edge, the next band lies at least 1.02 eV higher at the same wavevector.", "The least direct gap is only 0.11 eV. Light masses often go nearly as that gap, and then share HSE06's error in it. Their mean at 300 K can be well above the mass at the edge itself.", "Holes at 300 K, from the DFT code's levels in HSE06, with spin–orbit coupling. The sums are on a k-mesh of 414,720 points, which is filled where there are carriers. HSE06's levels were found at 1,480 distinct points, and give a gap of 0.12 eV. The holes lie in one valley at Γ.", "Over all their valleys, the conductivity mass is 0.30 mₑ in the ab plane and 0.30 along c, with a harmonic mean of 0.30. The density-of-states mass is 0.37 mₑ, and so the complexity factor is 1.4, which is that mass over the conductivity mass's harmonic mean in all three directions, both unrounded, to the power 3/2. Somewhere among the calculated states within 0.1 eV of the edge, the band meets the next.", "The least direct gap is only 0.12 eV. Light masses often go nearly as that gap, and then share HSE06's error in it. Their mean at 300 K can be well above the mass at the edge itself.", "The remaining notes are on the crystal's structure and ground state.", "In r²SCAN+rVV10, a gap as narrow as this crystal's is often half the real one, or less."], "on_the_method": {"known_error": "We have no test on so narrow a gap, and in our tests on 15 crystals without moments and with gaps over 1 eV, HSE06's electron masses were typically 10% from the measured ones, while holes' are less sure."}}, "run_times": {"this_property": ["HSE06 single point with band energies, 3 runs (8 atoms, 75 k-points): from 81 s to 2.1 min (both of those: bands at 3 k-points) on 16 vCPUs, summing to 5.0 min.", "r²SCAN single point with band energies, 2 runs (8 atoms, 3×3×3 k-mesh, bands at 53 k-points): 24 s each on 4 vCPUs (AMD EPYC).", "r²SCAN+SOC single point with band energies, 2 runs (8 atoms, 3×3×3 k-mesh, bands at 53 k-points): 34 to 39 s each on 16 vCPUs (AMD EPYC).", "HSE06+SOC single point with band energies, 150 runs (8 atoms, 32 k-points): from 3.1 min (bands at 2 k-points) to 50 min (bands at 11 k-points) on 16 vCPUs, summing to 34 h.", "Together these used 549 vCPU-hours."]}}